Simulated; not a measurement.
{"formula": "Pb5Zr4TiO15", "space_group": "P1", "property": "spin–orbit splittings at the band edges", "method": {"name": "r²SCAN with spin–orbit coupling", "program": "dft", "known_error": "In our tests on 11 semiconductors with no atom heavier than tellurium, r²SCAN's split-off energies were typically 5% under the measured ones (in Carrier and Wei, arXiv:cond-mat/0403409), while its gaps are usually too narrow, and its spin splittings have had only one test against measurement (Sakano et al., arXiv:1205.3005)."}, "notes": ["The bands, and so the gap, were made self-consistent with spin–orbit coupling, with no atom moved.", "Coordinates of k are in the reciprocal axes of the conventional cell.", "The remaining notes are on the crystal's structure and ground state.", "In a wide-gap oxide of Ti, V, Nb, Ta, Mo or W, the gap in r²SCAN is typically 0 to 15% below the measured edge of absorption, by our tests."], "structure": {"cell": {"a": 5.825, "b": 5.89, "c": 24.029, "alpha": 83.4, "beta": 90.34, "gamma": 59.96}, "sites": [["Pb", "1a", 0, 0, 0], ["Pb", "1a", 0.0568, 0.8181, 0.2904], ["Pb", "1a", 0.1704, 0.603, 0.5921], ["Pb", "1a", 0.2829, 0.4014, 0.898], ["Pb", "1a", 0.3825, 0.2033, 0.1925], ["Pb", "1a", 0.4654, 0.0055, 0.4911], ["Pb", "1a", 0.5763, 0.8034, 0.795], ["Pb", "1a", 0.6695, 0.6128, 0.0954], ["Pb", "1a", 0.7619, 0.404, 0.3856], ["Pb", "1a", 0.8738, 0.2029, 0.6939], ["Zr", "1a", 0.0475, 0.8492, 0.1472], ["Zr", "1a", 0.146, 0.6434, 0.4446], ["Zr", "1a", 0.252, 0.4439, 0.7493], ["Zr", "1a", 0.4387, 0.0493, 0.3431], ["Zr", "1a", 0.5507, 0.8425, 0.6476], ["Zr", "1a", 0.6589, 0.6446, 0.9517], ["Zr", "1a", 0.8461, 0.2439, 0.5459], ["Zr", "1a", 0.9531, 0.0431, 0.8506], ["Ti", "1a", 0.3514, 0.2534, 0.0488], ["Ti", "1a", 0.7457, 0.4535, 0.2441], ["O", "1a", 0.0075, 0.3999, 0.0098], ["O", "1a", 0.0494, 0.4025, 0.5046], ["O", "1a", 0.0565, 0.9001, 0.5018], ["O", "1a", 0.0794, 0.7062, 0.805], ["O", "1a", 0.1003, 0.2053, 0.2906], ["O", "1a", 0.1144, 0.1938, 0.7932], ["O", "1a", 0.1838, 0.0029, 0.6066], ["O", "1a", 0.2332, 0.0059, 0.1021], ["O", "1a", 0.236, 0.4917, 0.1025], ["O", "1a", 0.2819, 0.2985, 0.4009], ["O", "1a", 0.3147, 0.7889, 0.3877], ["O", "1a", 0.3374, 0.7839, 0.8954], ["O", "1a", 0.4074, 0.5973, 0.2025], ["O", "1a", 0.4556, 0.6014, 0.708], ["O", "1a", 0.4641, 0.0968, 0.7056], ["O", "1a", 0.4781, 0.9216, 0.0047], ["O", "1a", 0.5013, 0.4023, 0.0004], ["O", "1a", 0.5312, 0.3875, 0.4886], ["O", "1a", 0.5855, 0.2047, 0.8101], ["O", "1a", 0.6295, 0.2122, 0.2991], ["O", "1a", 0.6346, 0.6964, 0.2961], ["O", "1a", 0.6763, 0.5018, 0.603], ["O", "1a", 0.712, 0.9907, 0.5895], ["O", "1a", 0.707, 1.0014, 0.0952], ["O", "1a", 0.7881, 0.8005, 0.3994], ["O", "1a", 0.8536, 0.7967, 0.9083], ["O", "1a", 0.8512, 0.2954, 0.9095], ["O", "1a", 0.8807, 0.1157, 0.2015], ["O", "1a", 0.9049, 0.5947, 0.1955], ["O", "1a", 0.9396, 0.5856, 0.6906]], "relaxed_in": "r²SCAN", "starting_structure": "a calculated one from the Materials Project"}, "values": {"r²SCAN_gap_without_the_coupling_eV": 3.04, "r²SCAN_gap_with_the_coupling_eV": 3.0, "valence_top_at": "near k = (0.49, 0, −0.56)", "conduction_bottom_at": "Γ", "valence_spin_splitting_meV": 11, "valence_spin_splitting_coefficient_α_eV_Å": 0.29, "conduction_spin_splitting_meV": 0, "conduction_spin_splitting_coefficient_α_eV_Å": "under 0.05"}, "ground_state": {"method": "r²SCAN", "program": "dft", "energy_above_hull_meV_per_atom": 35, "magnetic_order": "none"}, "notes_on_the_results": {"notes": ["Without the coupling, neither edge is a threefold level that lies clear of the other bands, so no split-off energy is given.", "Spins at the valence edge: the band's two branches lie 11 meV apart. The edge lies 0.022 Å⁻¹ from the zone-boundary point k = (0.5, 0, −0.5), where time reversal makes them meet, and 1.8 meV higher than the band there. Near that point they part by 2αk, with a linear coefficient α of 0.29 eV Å roughly along [3 −2 1], 0.10 roughly along [3 −1 −1], and next to nothing at right angles to both. The spins mix Rashba's pattern with Dresselhaus's. Their component along any one axis makes up at most 89% of their squared length, with each direction of k weighted by its splitting squared. Rashba's pattern makes up 81% of the spins' squared length, with the same weights.", "Spins at the conduction edge: the band's two branches lie within 1 meV of each other. Near Γ they have no splitting that is linear in k, or one with a coefficient under 0.05 eV Å. The fit gives about 0.021, which is too small to be resolved here."]}, "run_times": {"this_property": ["r²SCAN+SOC single point with band energies (50 atoms, 16 k-points, with a search for the band edges over many further k-points): 7.7 min on 16 vCPUs (AMD EPYC)."]}}